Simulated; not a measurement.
{"formula": "K3Tl2O4", "space_group": "C2/c", "property": "relaxed structure and formation energy", "method": {"name": "r²SCAN", "program": "our DFT code", "known_error": "On oxides and halides in our tests, it missed measured formation enthalpies by 0.07 eV per atom and volumes by 1% on average. Its competing phases and elements may have used any of our builds. Put on one zero, their energies agreed within 0.13 meV per atom in nine of ten, but about one magnetic run in fifty ended in another state."}, "notes": ["A learned potential took the relaxation's first steps, and DFT finished it. No distortion of lower symmetry was looked for, except any that an order of spins or orbitals brings, so the crystal may be unstable against one.", "The values with spin–orbit coupling rest on a further run, with no atom moved. All the others leave it out. In our tests on six compounds, our DFT code and VASP differed by 0.01 eV per atom on average in the coupling's effect on the formation energy.", "The hull is built from a list of measured and predicted phases of these elements, in the same method. Most of those were relaxed by a learned potential and then loosely by DFT, which in a few left the potential's cell as it was.", "Without spin–orbit coupling, which lowers free atoms of Tl, Pb, Bi and Po, the cohesive energy is too high.", "The states at the Fermi level are averaged over about 0.1 eV.", "A label such as K1 counts that element's sites, in the structure's order.", "The formation energy is relative to bcc K, hcp Tl and O₂ molecules.", "Our list of phases has no other structure of this formula, so none was compared."], "structure": {"cell": {"a": 11.435, "b": 10.705, "c": 6.175, "beta": 92.57}, "sites": [["K", "4e", 0, 0.0798, 0.25], ["K", "8f", 0.1092, 0.3094, 0.5504], ["Tl", "8f", 0.2375, 0.1053, 0.9232], ["O", "8f", 0.116, 0.2634, 0.0142], ["O", "8f", 0.1857, 0.0721, 0.5732]], "relaxed_in": "r²SCAN", "before_relaxation": {"source": "a calculated one from the Alexandria database", "space_group": "C2/c", "cell": {"a": 11.545, "b": 10.746, "c": 6.457, "beta": 92.26}, "sites": [["K", "4e", 0, 0.0846, 0.25], ["K", "8f", 0.1102, 0.3126, 0.5623], ["Tl", "8f", 0.2355, 0.1064, 0.9171], ["O", "8f", 0.1146, 0.2677, 0.0041], ["O", "8f", 0.1878, 0.0709, 0.5758]]}}, "values": {"formation_energy_eV_per_atom": -1.101, "energy_above_hull_meV_per_atom": 90, "cohesive_energy_eV_per_atom": 3.11, "band_gap_eV": 0.0, "states_at_fermi_level_per_eV_per_atom": 0.19, "unenhanced_sommerfeld_coefficient_mJ_per_K2_per_mol_of_atoms": 0.45, "density_g_per_cm3": 5.19, "volume_Å3_per_atom": 20.98, "magnetic_order": "none", "formation_energy_with_spin_orbit_eV_per_atom": -1.087, "band_gap_with_spin_orbit_eV": 0.0, "states_at_fermi_level_with_spin_orbit_per_eV_per_atom": 0.19, "dimensions_of_bonding": 3, "is_polar": false, "nearest_neighbours_Å": {"Tl–O": 2.21, "K–O": 2.63}, "neighbours": {"K1": "6 O (2 at 2.81, 2 at 2.85 and 2 at 2.92 Å) [KO₆ octahedron, angles 73 to 112°]", "K2": "5 O (4 at 2.63 to 2.90 and 1 at 3.35 Å) and 1 K at 3.29 Å", "Tl": "4 O (2 at 2.21, 1 at 2.24 and 1 at 2.28 Å) [TlO₄, with angles of 87 to 134°]", "O1": "2 Tl at 2.21 and 2.28 Å (93° apart) and 4 K (3 at 2.63 to 2.90 and 1 at 3.35 Å)", "O2": "2 Tl at 2.21 and 2.24 Å (118° apart) and 4 K at 2.69 to 2.92 Å"}, "shortest_distances_of_other_pairs_Å": {"Tl–Tl": 3.25, "K–Tl": 3.45}, "lowest_mixture_of_other_formulas": [{"formula": "KTlO2", "space_group": "R-3m", "share_of_atoms": 0.444, "formation_energy_eV_per_atom": -1.182, "structure_is_from": "the Materials Project"}, {"formula": "K3TlO3", "space_group": "P2_1/c", "share_of_atoms": 0.389, "formation_energy_eV_per_atom": -1.241, "structure_is_by_analogy": true}, {"formula": "KTlO", "space_group": "C2/m", "share_of_atoms": 0.167, "formation_energy_eV_per_atom": -1.102, "structure_is_from": "the Materials Project"}], "energy_above_that_mixture_meV_per_atom": 90}, "notes_on_the_results": {"notes": ["Through its 4 O, Tl shares an edge with 1 Tl, and corners with 2 Tl (Tl–O–Tl 118°). That count leaves out K.", "The relaxed crystal is itself among the listed phases, one from Alexandria.", "No moments survive from a start with parallel spins.", "Its electrons could fill whole bands, but these overlap the next by at least 0.70 eV."]}, "run_times": {"relaxation_and_ground_state": ["The learned potential PET-MAD, first guess at the structure, which DFT may not use (18 atoms): 13 s on 4 vCPUs (AMD EPYC).", "Our DFT code, r²SCAN single point (18 atoms, 30 k-points, spin-polarised): 19 s on 4 vCPUs (Intel Xeon).", "Our DFT code, r²SCAN single point, 3 runs (18 atoms): from 8 s (90 k-points, light settings) to 27 s (250 k-points) on 16 vCPUs (Intel Xeon), summing to 46 s.", "Our DFT code, r²SCAN relaxation (18 atoms, 108 k-points, 5 steps): 12 s on 16 vCPUs (Intel Xeon).", "Our DFT code, r²SCAN single point with band energies (18 atoms, 128 k-points, bands at 180 k-points): 20 s on 16 vCPUs (Intel Xeon).", "Our DFT code, r²SCAN single point with density of states (18 atoms, 54 k-points, 432-point k-mesh for the density of states): 19 s on 16 vCPUs (Intel Xeon).", "Our DFT code, r²SCAN+SOC single point with density of states (18 atoms, 54 k-points, 432-point k-mesh for the density of states): 57 s on 16 vCPUs (Intel Xeon).", "Together these used 43 vCPU-minutes."]}}